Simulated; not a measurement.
{"formula": "Ba3Ga4O9", "space_group": "P-1", "property": "effective masses", "method": {"name": "r²SCAN without spin–orbit coupling or phonons, as the bare bands' conductivity masses, averaged over each edge's carriers at 300 K", "program": "The DFT code and BoltzTraP2 26.3.1", "known_error": "We have no test on bands as narrow as its holes', whose masses depend strongly on the functional, and whose real carriers often hop as small polarons, while in our tests the electrons' masses of 12 semiconductors were 8% off HSE06's."}, "notes": ["A carrier's mass is the harmonic mean over directions.", "The distance to the next band is the least at one k-point, among the states within 0.1 eV of the edge.", "Coordinates of k are in the reciprocal axes of the conventional cell.", "The remaining notes are on the crystal's structure and ground state.", "The gap in r²SCAN is typically 20 to 30% too narrow, by our tests."], "structure": {"cell": {"a": 7.036, "b": 8.292, "c": 9.959, "alpha": 85.29, "beta": 73.96, "gamma": 73.74}, "sites": [["Ba", "2i", 0.053, 0.0558, 0.1884], ["Ba", "2i", 0.1789, 0.5629, 0.1584], ["Ba", "2i", 0.2962, 0.2181, 0.4654], ["Ga", "2i", 0.2592, 0.7321, 0.433], ["Ga", "2i", 0.3325, 0.5581, 0.7288], ["Ga", "2i", 0.407, 0.1803, 0.8032], ["Ga", "2i", 0.4356, 0.8171, 0.9127], ["O", "2i", 0.0348, 0.7996, 0.3651], ["O", "2i", 0.1925, 0.7173, 0.6246], ["O", "2i", 0.2211, 0.3786, 0.7754], ["O", "2i", 0.2638, 0.0286, 0.8887], ["O", "2i", 0.2846, 0.6718, 0.8927], ["O", "2i", 0.3048, 0.235, 0.1973], ["O", "2i", 0.3912, 0.5146, 0.361], ["O", "2i", 0.4122, 0.7927, 0.1027], ["O", "2i", 0.428, 0.8799, 0.3788]], "relaxed_in": "r²SCAN", "starting_structure": "a calculated one from the Materials Project"}, "values": {"electron_mass_mₑ": 0.39, "electron_masses_by_direction_mₑ": {"at 16° from the normal to the ac plane": 0.37, "at 15° from the normal to the ab plane": 0.4, "at 6° from a": 0.42}, "electron_density_of_states_mass_mₑ": 0.39, "effective_density_of_conduction_states_at_300_K_per_cm3": 6.1e+18, "conduction_bottom_at": "Γ", "distance_to_the_next_conduction_band_eV": 1.55, "hole_mass_mₑ": 11, "hole_masses_by_direction_mₑ": {"at 30° from the normal to the bc plane": 6.9, "at 18° from [1−11]": 13, "at 19° from the normal to the ac plane": 18}, "hole_density_of_states_mass_mₑ": 10, "effective_density_of_valence_states_at_300_K_per_cm3": 8e+20, "valence_top_at": "near k = (0.5, 0.2, 0.63)", "distance_to_the_next_valence_band_eV": 0.01}, "ground_state": {"method": "r²SCAN", "program": "dft", "energy_above_hull_meV_per_atom": 0, "magnetic_order": "none"}, "run_times": {"this_property": ["r²SCAN single point with band energies, 6 runs (32 atoms, 18 k-points): from 7 s (bands at 1 k-point) to 62 s (bands at 320 k-points) on 16 vCPUs (AMD EPYC), summing to 3.9 min.", "BoltzTraP2, band interpolation and Boltzmann transport (32 atoms, 11 bands, 557 irreducible k-points): 14 s on 4 vCPUs (AMD EPYC).", "Together these used 63 vCPU-minutes."]}}